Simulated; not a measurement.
{"formula": "Cs4TiS4", "space_group": "P4_2/nmc", "property": "effective masses", "method": {"name": "r²SCAN+rVV10 without spin–orbit coupling or phonons, as the bare bands' conductivity masses, averaged over each edge's carriers at 300 K", "program": "The DFT code and BoltzTraP2 26.3.1"}, "notes": ["A carrier's mass is the harmonic mean over directions.", "The distance to the next band is the least at one k-point, among the states within 0.1 eV of the edge.", "Spin–orbit coupling splits a degenerate valence top, and can make the holes' density-of-states mass lighter.", "The remaining notes are on the crystal's structure and ground state.", "The gap in r²SCAN+rVV10 is typically 20 to 30% too narrow, by our tests."], "caution": "Some of these results are doubtful; see the notes after them.", "structure": {"origin_choice": 2, "cell": {"a": 9.482, "c": 7.297}, "sites": [["Cs", "8g", 0.25, 0.033, 0.6075], ["Ti", "2a", 0.75, 0.25, 0.75], ["S", "8g", 0.25, 0.5519, 0.0746]], "relaxed_in": "r²SCAN+rVV10", "starting_structure": "a calculated one from the Alexandria database"}, "values": {"electron_mass_mₑ": 9.5, "electron_masses_by_direction_mₑ": {"in the ab plane": 8.0, "along c": 15}, "electron_density_of_states_mass_mₑ": 13, "effective_density_of_conduction_states_at_300_K_per_cm3": 1.2e+21, "conduction_bottom_at": "M", "distance_to_the_next_conduction_band_eV": 0.0, "hole_mass_mₑ": 2.2, "hole_masses_by_direction_mₑ": {"in the ab plane": 2.4, "along c": 1.9}, "hole_density_of_states_mass_mₑ": 6.7, "effective_density_of_valence_states_at_300_K_per_cm3": 4.4e+20, "valence_top_at": "M", "distance_to_the_next_valence_band_eV": 0.0}, "ground_state": {"method": "r²SCAN+rVV10", "program": "dft", "energy_above_hull_meV_per_atom": 0, "magnetic_order": "none"}, "notes_on_the_results": {"notes": ["Two bands meet at the conduction bottom, to within 5 meV.", "Two bands meet at the valence top, to within 5 meV.", "HSE06 puts the conduction bottom at R, so the electrons' masses may differ from these.", "With spin–orbit coupling the valence top is at Γ, so the holes' masses may differ from these."], "on_the_method": {"known_error": "We have no test on bands as narrow as its electrons', whose masses depend strongly on the functional, and whose real carriers often hop as small polarons, while in our tests the holes' masses of nine semiconductors were 13% off HSE06's."}}, "run_times": {"this_property": ["r²SCAN+rVV10 single point with band energies, 6 runs (18 atoms, 16 k-points): from 12 s (bands at 15 k-points) to 47 s (bands at 320 k-points) on 16 vCPUs, summing to 2.6 min.", "r²SCAN+rVV10 single point with band energies (18 atoms, 16 k-points, bands at 2 k-points): 10 s on 4 vCPUs (Intel Xeon).", "BoltzTraP2, band interpolation and Boltzmann transport (18 atoms, 16 bands, 368 irreducible k-points): 11 s on 4 vCPUs (Intel Xeon).", "Together these used 44 vCPU-minutes."]}}